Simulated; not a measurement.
{"formula": "CsLi2TlCl6", "space_group": "Cm", "property": "band gap", "method": {"name": "HSE06, without phonons or spin–orbit coupling, but for the values that name the coupling", "program": "dft", "known_error": "In our tests on 150 semiconductors to which it gave 1 to 4 eV, HSE06 missed the measured gap by 0.3 eV on average, and was up to about 1 eV too narrow in ionic ones."}, "notes": ["The change that spin–orbit coupling makes to the gap is from HSE06 made self-consistent with it.", "Coordinates of k are in the reciprocal axes of the conventional cell."], "structure": {"cell": {"a": 11.951, "b": 7.282, "c": 8.733, "beta": 132.17}, "sites": [["Cs", "2a", 0, 0, 0], ["Li", "2a", 0.2795, 0, 0.6688], ["Li", "2a", 0.5136, 0, 0.2967], ["Tl", "2a", 0.8178, 0, 0.3422], ["Cl", "2a", 0.0876, 0, 0.6811], ["Cl", "2a", 0.5078, 0, 0.014], ["Cl", "4b", 0.2327, 0.2692, 0.4865], ["Cl", "4b", 0.3249, 0.2439, 0.154]], "relaxed_in": "r²SCAN+rVV10", "starting_structure": "a calculated one from the Alexandria database"}, "values": {"band_gap_eV": 3.28, "gap_type": "indirect", "valence_top_at": "zone-boundary point k = (1, 0, −0.5)", "conduction_bottom_at": "Γ", "least_direct_gap_eV": 3.4, "least_direct_gap_at": "Γ", "band_gap_with_spin_orbit_eV": 3.29, "least_direct_gap_with_spin_orbit_eV": 3.41}, "ground_state": {"method": "r²SCAN+rVV10", "program": "dft", "energy_above_hull_meV_per_atom": 55, "band_gap_eV": 2.47, "band_gap_with_spin_orbit_eV": 2.48, "magnetic_order": "none"}, "run_times": {"this_property": ["HSE06 single point (10 atoms, 32 k-points): 16 s on 16 vCPUs (Intel Xeon).", "HSE06 single point with band energies (10 atoms, 16 k-points, bands at 1 k-point): 7 s on 16 vCPUs (Intel Xeon).", "HSE06+SOC single point with band energies (10 atoms, 16 k-points, bands at 1 k-point): 53 s on 16 vCPUs (Intel Xeon).", "Together these used 20 vCPU-minutes."]}}